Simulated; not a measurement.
{"material": "amorphous Hf₇₆Ti₁₃La₁₁ oxide", "nominal_atomic_percent": {"Hf": 25.81, "La": 3.74, "O": 66.04, "Ti": 4.41}, "how_its_cells_were_made": "The learned potential PET-MAD-S 1.6 cooled 6 melts of about 101 atoms (starting temperature 4000 to 4500 K) at 88 to 99 K/ps, with its pressure corrected to DFT's, to 45% of their starting temperature, and then to 300 K in a few ps. VASP, in r²SCAN+rVV10 without spin, then relaxed each glass's atoms and volume at 0 K. Springs kept the hot anions from pairing. So fast a quench leaves more disorder than a real glass has, and the composition may really crystallise or unmix.", "cells": 6, "density": {"method": "The volume that VASP's r²SCAN+rVV10 gave after the learned potential's quench.", "known_error": "It was 4% from the measured density (root mean square) in 45 oxide glasses and dense films.", "g_per_cm3": 8.47}, "thermal_conductivity": {"method": "Calculated by the harmonic theory of Allen and Feldman, in r²SCAN+rVV10 without spin, by our plane-wave PAW DFT code. That relaxed each cell's atoms again at its volume, to 0.003 eV/Å, and found its force constants by perturbation theory, at 500 eV and Γ. They were interpolated to 4×4×4 wavevectors, with the long-ranged forces of the Born charges. A mode's diffusivity sums its couplings to the others by the heat flux, and we gave that sum's delta function a Gaussian's standard deviation of 1.1 meV, which is four spacings of the lower half of the modes. The modes have Bose–Einstein statistics, and the structure is frozen at every temperature. Anharmonicity, the long free paths of sound waves, any electrons' heat and a film's interfaces are left out.", "known_error": "It usually reads low, and it failed its check on films. For about 55 bulk oxide glasses at room temperature, it gave a median 0.8 of the measured value, and 0.65 to 1.1 for eight in ten. About a quarter of those were measured as diffusivities, which we multiplied by our own heat capacities. For 19 oxide and nitride films the median was 0.8 too, but that range was 0.5 to 1.6, and it predicted the changes between one laboratory's films no better than assuming none. In–Zn and In–Ga–Zn oxides read 0.45 to 0.75, and no oxide of Hf or Zr could be checked. Other temperatures are nearly unchecked, and the cold values can be much lower still, as Si₃N₄'s was at 100 K.", "numerical_tests": "In tests on three to fourteen oxide cells each, other k-points, a higher cutoff or HSE06 moved the value at 300 K by under 2%. Twice the atoms moved Al₂O₃'s by 2%, and SiO₂'s by −1 ± 8%. VASP's force constants, with our own sum, agreed within 3% in two cells.", "cautions": ["Some of these results are doubtful; see the notes after them."], "at_300_k_w_per_m_k": 0.837, "its_standard_error_over_the_cells": 0.01, "by_cell_at_300_k_w_per_m_k": {"1": 0.791, "2": 0.85, "3": 0.863, "4": 0.848, "5": 0.839, "6": 0.833}, "thermal_diffusivity_at_300_k_mm2_per_s": 0.332, "by_temperature_w_per_m_k": {"100 K": 0.406, "150 K": 0.564, "200 K": 0.685, "250 K": 0.773, "300 K": 0.837, "400 K": 0.917, "500 K": 0.962, "600 K": 0.989}, "notes_on_the_results": {"cautions": ["In cell 1, some interpolated modes away from Γ are imaginary, and are left out."]}}, "minimum_thermal_conductivity": {"method": "Cahill and Pohl's formula, for comparison, with the speeds of sound from Voigt's averages of VASP's r²SCAN+rVV10 elastic constants. For those a learned potential proposed how the ions follow a strain.", "known_error": "For about 75 oxides and nitrides, the value at 300 K was a median 1.0 times the measured one, and 0.7 to 1.6 for eight in ten. Such cells' Young's moduli average about a fifth under the measured ones, so the speeds are probably a tenth low.", "longitudinal_and_transverse_speeds_km_per_s": [4.92, 2.49], "at_300_k_w_per_m_k": 0.92, "at_high_temperature_w_per_m_k": 1.0}, "thermodynamics": {"method": "Our harmonic sums over the same r²SCAN+rVV10 modes of our DFT code, at constant volume.", "known_error": "They weren't checked against measurements. They leave out anharmonicity, expansion, the glass transition and the configurational entropy.", "heat_capacity_j_per_g_k": {"100 K": 0.126, "150 K": 0.187, "200 K": 0.235, "250 K": 0.271, "300 K": 0.297, "400 K": 0.331, "500 K": 0.349, "600 K": 0.361}, "vibrational_entropy_at_300_k_j_per_k_and_mole_of_atoms": 20.5, "zero_point_energy_mev_per_atom": 67.0}, "vibrations": {"method": "Our sums over the same harmonic r²SCAN+rVV10 modes and Allen–Feldman diffusivities of our DFT code, with the cells pooled. A participation ratio is 1 where all atoms share a mode's energy equally.", "known_error": "They weren't checked against measurements. In four cells of various glasses, VASP's wavenumbers agreed within about 5 cm⁻¹ (root mean square). So small a cell describes the lowest band poorly, and overstates a localised mode's participation ratio.", "columns": ["per cent of the modes", "their mean diffusivity in mm²/s", "per cent of the conductivity at 300 K", "their mean participation ratio at Γ", "per cent of the infrared intensity at Γ, by the Born charges of every cell"], "by_wavenumber_per_cm": {"0 to 50": [1.9, 0.811, 6.1, 0.18, 0.2], "50 to 100": [8.4, 0.452, 14.8, 0.23, 1.0], "100 to 150": [10.3, 0.372, 14.7, 0.26, 2.1], "150 to 200": [9.1, 0.325, 11.0, 0.33, 3.4], "200 to 250": [7.9, 0.248, 7.1, 0.36, 6.5], "250 to 300": [7.0, 0.269, 6.5, 0.36, 11.3], "300 to 350": [7.1, 0.304, 7.0, 0.35, 14.9], "350 to 400": [6.9, 0.311, 6.5, 0.35, 14.5], "400 to 450": [7.0, 0.309, 6.1, 0.35, 11.2], "450 to 500": [7.0, 0.304, 5.6, 0.32, 9.8], "500 to 550": [6.5, 0.289, 4.5, 0.3, 7.4], "550 to 600": [5.4, 0.301, 3.5, 0.29, 5.9], "600 to 650": [4.4, 0.3, 2.6, 0.28, 4.4], "650 to 700": [3.1, 0.297, 1.6, 0.28, 2.5], "700 to 750": [3.3, 0.291, 1.5, 0.25, 2.1], "750 to 800": [2.8, 0.205, 0.8, 0.17, 1.6], "800 to 850": [1.5, 0.078, 0.2, 0.09, 1.0], "850 to 900": [0.4, 0.058, 0.0, 0.05, 0.3]}}, "dielectric_response": {"method": "Perturbation theory in r²SCAN+rVV10 by our DFT code, on a shifted 2×2×2 mesh, with the ions' part from the harmonic modes at Γ. One soft mode can dominate that part in a cell, so these are medians over every cell.", "known_error": "These weren't themselves checked against measurements. In 356 oxide cells both constants were a median 2% above those of a method in VASP, whose static constant erred by about 25% against measured oxides. That one was 1.6 to 1.8 times too high for five of nine films with much La or Zr, and only 0.4 to 0.6 of the four highest measured constants, those of Nb₂O₅, SrTa₂O₆, LaLuO₃ and a bismuth borate.", "electronic_dielectric_constant": 4.53, "static_dielectric_constant": 21.5, "mean_born_charges_e": {"Hf": 5.02, "La": 4.38, "O": -2.53, "Ti": 4.72}}, "run_times": ["r²SCAN+rVV10 relaxation, perturbation theory with a field and Allen–Feldman sums in our DFT code, 6 runs (98 to 103 atoms): 770 to 935 s each on 16 vCPUs (AMD EPYC)."]}